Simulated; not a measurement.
{"title": "On CuCl₂(001), one Cu atom takes 2 hfac in exchange for the surface's halide", "sort": "ligand exchange", "process": "A model of a step in thermal atomic layer etching. Materials and reagents are varied systematically, so this pair needn't be a known or workable etch.", "surface": "CuCl₂(001). The reacting atom is one of the top Cu atoms, chosen for its low coordination. It starts with 4 Cl as neighbours, of which no Cl is terminal.", "notation": "Each energy is that of its equation's right side less the left, so it's negative where energy is released. What isn't in square brackets is a gas. hfac is hexafluoroacetylacetonate.", "series": [{"series": "On chlorides, heavier halides and chlorinated surfaces, a metal atom takes 2 hfac in exchange for the surface's halide", "what_changes": "the surface", "here": "CuCl₂(001)"}, {"series": "On CuCl₂(001), one Cu atom takes 2 of an anionic ligand in exchange for the surface's halide", "what_changes": "the ligand", "here": "hfac"}, {"series": "On CuCl₂(001), one Cu atom takes one hfac after another", "what_changes": "their number", "here": 2}, {"series": "On chlorides, heavier halides and chlorinated surfaces, a metal atom takes as many hfac as its valence", "what_changes": "the surface", "here": "CuCl₂(001)"}], "method": {"slab": "The slab was cut from the crystal, at r²SCAN+rVV10's lattice, as a stoichiometric and nonpolar one whose ending the learned potential PET-MAD chose. Both its sides were relaxed in r²SCAN+rVV10 before its lowest atoms were held. Its ions start in high spin, all parallel. The searches for lower electronic states keep that order, and no Hubbard U is used. For this record DFT relaxed all but the 30 held atoms of the slab's 90 (Cu₃₀Cl₆₀), in a periodic cell of 13.04 by 13.04 Å at 101° (1.67 nm²) that is 27.5 Å high.", "dft": "Plane-wave PAW DFT in our DFT code, with a cutoff of 570 eV (around which the plane waves fade out), the Γ point alone, Gaussian smearing of 0.02 eV and a dipole correction. Each gas is one molecule in a box, at the same cutoff. Structures were converged on r²SCAN+rVV10's own forces, to 0.03 eV/Å unless a doubt says otherwise, by our optimiser, in which a learned potential only chooses the next point. Each energy is then a single point with a search for lower electronic states, magnetic ones included. The values in HSE06-D3(BJ), rev-vdW-DF2 and RPBE are such single points on r²SCAN+rVV10's structures, and not those methods' own minima or saddles. RPBE has no dispersion term, so can put a state that dispersion binds, as it does a large adsorbed molecule, far too high.", "search": "Each changed surface was searched with the potential PET-MAD-S 1.6, learned from r²SCAN without spin, with D3(BJ) added, in 144 to 480 relaxations from random starts, short hot dynamics, ligands placed anew and hops of anions. The lowest forms were then annealed and ranked again by a second learned potential, for further starts. Only forms in which every ligand is whole and bonded to the reacting atom, and no other metal atom has moved by over 1.6 Å, were counted. Those counts include a deeper search, from new starts and with more moves of anions, for the surface with 2 hfac on its Cu atom and 2 Cl fewer and the surface without its Cu atom and 2 Cl. The vacancy was also searched without the limit on moves, which gained 0.1 eV at most. Molecules' shapes and spins were searched with the learned potential OrbMol-v2. DFT relaxed the lowest one or few of each, and its own lowest is given. A lower form may exist.", "crystal": "The bulk crystal is CuCl₂ in the space group C2/m, relaxed in r²SCAN+rVV10, with a 7×7×4 mesh of k-points. It starts as a ferromagnet, and its largest moment in μB ends at 0.7 in HSE06-D3(BJ), 0.5 in RPBE, 0.5 in rev-vdW-DF2 and 0.6 in r²SCAN+rVV10."}, "known_errors": ["This sort missed our check against the temperatures at which chlorosilanes and TiCl₄ begin to etch fluoride powders, which tests only an order. Over 17 cases, the energy of an atom's whole removal from one flat face in r²SCAN+rVV10 put 28 of 38 like pairs (74%) in the measured order, where the mark was 75% and chance gives 50%. Those cases rest on seven slabs, and no other ligand or sort of surface was tested.", "A search with twice the effort and another seed led DFT to a form of one of the changed surfaces over 0.1 eV lower in 11 of 46 repeated cases (by up to 1.33 eV). Those repeats were made without any deeper search. On halides, slabs with 1.5 to 2.1 times the atoms changed 12 cases' energies by 0.076 eV on average (2.1% of their mean size), and by at most 0.22. VASP, on the same structures and where it found the same total moments, changed 26 cases' energies by 0.035 eV on average (1.3% of their mean size), and by at most 0.18. A finer k-mesh changed 24 cases' energies by 0.007 eV on average (0.2% of their mean size), and by at most 0.08.", "With two or more ligands on the atom, one search alone can miss a far lower form. ", "Molecules and crystals passed our check of the changes between like cases, against measured or tabulated enthalpies, which include the vibrations that these energies lack. r²SCAN+rVV10's mean errors, with their shares of the enthalpies' mean size, were 0.17 eV (5%) for 19 sublimations of halides, 0.10 eV (9%) for 13 gaseous dimers and adducts, 0.31 eV (33%) for 9 gas reactions that each exchange two to four F for Cl (half of it from InF₃ alone) and 0.33 eV (35%) for 4 reactions that form gaseous acetylacetonates. In the first two groups its values mostly lie above the enthalpies. On r²SCAN+rVV10's structures the four shares were 4, 8, 50 and 52% in HSE06-D3(BJ); 11, 10, 39 and 46% in rev-vdW-DF2; 43, 42, 41 and 53% in RPBE; 4, 5, 35 and 24% in ωB97M-V.", "Energies are electronic ones, extrapolated to no smearing, with no zero-point, thermal or entropy terms and no spin–orbit coupling. They hold for this slab and coverage, and the slab's size wasn't varied for this case.", "These are differences between minima. No barrier was calculated, nor any decomposition of the ligands, and each gas is the one written molecule, though some would condense or form larger ones."], "doubts": ["Some of these results are doubtful; see the notes after them."], "values": [{"quantity": "energy to take up the last ligand from its acid", "definition": "[the surface with 1 hfac on its Cu atom and 1 Cl fewer] + Hhfac → [the surface with 2 hfac on its Cu atom and 2 Cl fewer] + HCl", "eV": {"r²SCAN+rVV10": 0.22, "HSE06-D3(BJ)": 0.49, "rev-vdW-DF2": -0.18, "RPBE": 0.84}, "agreement": "The 3 methods with dispersion disagree on the sign, and span 0.67 eV, at least twice the size of r²SCAN+rVV10's value. RPBE, without dispersion, has the same sign as r²SCAN+rVV10."}, {"quantity": "energy for the atom to leave with its ligands", "definition": "[the surface with 2 hfac on its Cu atom and 2 Cl fewer] → [the surface without its Cu atom and 2 Cl] + Cu(hfac)₂", "eV": {"r²SCAN+rVV10": 1.21, "HSE06-D3(BJ)": 0.98, "rev-vdW-DF2": 1.31, "RPBE": -1.06}, "agreement": "The 3 methods with dispersion agree on the sign, and span 0.33 eV, or 27% of r²SCAN+rVV10's value. RPBE, without dispersion, has the opposite sign to r²SCAN+rVV10."}, {"quantity": "energy for the atom to leave as its plain halide", "definition": "[the starting surface] → [the surface without its Cu atom and 2 Cl] + CuCl₂", "eV": {"r²SCAN+rVV10": 3.57, "HSE06-D3(BJ)": 3.71, "rev-vdW-DF2": 2.79, "RPBE": 1.26}, "agreement": "The 3 methods with dispersion agree on the sign, and span 0.92 eV, or 26% of r²SCAN+rVV10's value. RPBE, without dispersion, has the same sign as r²SCAN+rVV10."}, {"quantity": "energy of the whole removal from this site", "definition": "[the starting surface] + 2 Hhfac → [the surface without its Cu atom and 2 Cl] + Cu(hfac)₂ + 2 HCl", "eV": {"r²SCAN+rVV10": 2.86, "HSE06-D3(BJ)": 3.13, "rev-vdW-DF2": 2.48, "RPBE": 1.26}, "agreement": "The 3 methods with dispersion agree on the sign, and span 0.65 eV, or 23% of r²SCAN+rVV10's value. RPBE, without dispersion, has the same sign as r²SCAN+rVV10."}, {"quantity": "energy of the whole removal from the bulk crystal", "definition": "[one Cu atom's share of the bulk crystal] + 2 Hhfac → Cu(hfac)₂ + 2 HCl", "eV": {"r²SCAN+rVV10": 1.31, "HSE06-D3(BJ)": 1.53, "rev-vdW-DF2": 1.25, "RPBE": 0.53}, "agreement": "The 3 methods with dispersion agree on the sign, and span 0.28 eV, or 21% of r²SCAN+rVV10's value. RPBE, without dispersion, has the same sign as r²SCAN+rVV10."}], "notes": ["In 5 of the slabs the program warned of a lower magnetic state than the order that is kept.", "With 2 hfac, the Cu atom has moved 4.7 Å from its site, and is already partly removed.", "In RPBE and rev-vdW-DF2 a slab has next to no gap where r²SCAN+rVV10 gives it one, so those values are less sure.", "HSE06-D3(BJ)'s values are less sure, since the program warned of the surface with 2 hfac on its Cu atom and 2 Cl fewer and the surface without its Cu atom and 2 Cl (lower energy magnetic state).", "rev-vdW-DF2's values are less sure, since the program warned of the starting surface, the surface with 1 hfac on its Cu atom and 1 Cl fewer, the surface with 2 hfac on its Cu atom and 2 Cl fewer, the surface without its Cu atom and 2 Cl and CuCl₂ (lower energy magnetic state, changed order, unconfirmed state, fractionally occupied shell).", "RPBE's values are less sure, since the program warned of the starting surface, the surface with 1 hfac on its Cu atom and 1 Cl fewer, the surface with 2 hfac on its Cu atom and 2 Cl fewer, the surface without its Cu atom and 2 Cl and CuCl₂ (lower energy magnetic state, changed orbitals)."], "states": {"about": "All of these are r²SCAN+rVV10's, unless a key names another method. An atom's number is its place in the cell, and a bonded neighbour is any atom within about 1.3 times the sum of the covalent radii. Atoms' moments are Hirshfeld's. A slab's gap and edges are those of the whole thin slab at its k-points, surface states and underside included, so they aren't the material's own. Where a molecule has no bound empty level, its LUMO is a state of its box. The dipole is the whole cell's, and is positive where its positive end is on top. Numbers differ from state to state. Positions are those of the reacting atom, its ligands and their bonded neighbours, or of the atoms around a vacancy, with the vacuum along +z.", "each": [{"state": "the starting surface", "formula": "Cu₃₀Cl₆₀", "bonded_neighbours_Å": {"Cu22": "Cl46 2.28, Cl54 2.28, Cl73 2.28, Cl81 2.28"}, "bonds_that_tie_it_to_the_surface_Å": {"Cu22": [2.28, 2.28, 2.28, 2.28]}, "bader_charges_e": {"Cu22": 1.01}, "moments_muB": {"cell": 30.0, "Cu22": 0.58, "sizes on the other Cu": "0.58 to 0.58"}, "gap_eV": {"r²SCAN+rVV10": 0.87, "HSE06-D3(BJ)": 2.53}, "band_edges_from_the_vacuum_eV": {"r²SCAN+rVV10": {"highest_filled": -7.12, "lowest_empty": -6.25}, "HSE06-D3(BJ)": {"highest_filled": -7.99, "lowest_empty": -5.46}}, "dipole_e_Å": 0.0, "positions_Å": "Cu22 5.84 7.99 13.11; Cl46 7.50 8.77 11.75; Cl54 5.40 6.21 11.75; Cl73 6.27 9.77 14.47; Cl81 4.18 7.21 14.47"}, {"state": "the surface with 1 hfac on its Cu atom and 1 Cl fewer", "formula": "Cu₃₀C₅HO₂Cl₅₉F₆", "other_starts_relaxed_by_dft_lie_higher_by_eV": [0.0, 0.0, 0.17, 0.58], "bonded_neighbours_Å": {"Cu22": "O90 1.91, O102 2.05, Cl80 2.24, Cl72 2.30, Cl54 2.59"}, "bonds_that_tie_it_to_the_surface_Å": {"Cu22": [2.24, 2.3, 2.59]}, "ligands'_bonds_to_metal_atoms_Å": ["hfac: O90–Cu22 1.91, O102–Cu22 2.05, O102–Cu25 2.18"], "rise_from_its_starting_place_Å": 1.76, "bader_charges_e": {"Cu22": 1.12, "O90": -1.14, "O102": -1.19, "sum over the ligands": -0.61}, "moments_muB": {"cell": 30.0, "Cu22": 0.62, "sizes on the other Cu": "0.57 to 0.60"}, "gap_eV": {"r²SCAN+rVV10": 0.36, "HSE06-D3(BJ)": 2.01}, "dipole_e_Å": 0.54}, {"state": "the surface with 2 hfac on its Cu atom and 2 Cl fewer", "formula": "Cu₃₀C₁₀H₂O₄Cl₅₈F₁₂", "other_starts_relaxed_by_dft_lie_higher_by_eV": [0.0, 0.0, 0.0, 0.01, 0.05], "bonded_neighbours_Å": {"Cu22": "O101 1.90, O115 1.91, O89 1.91, O103 1.93"}, "bonds_that_tie_it_to_the_surface_Å": {"Cu22": "none"}, "ligands'_bonds_to_metal_atoms_Å": ["hfac: O89–Cu22 1.91, O101–Cu22 1.90", "hfac: O103–Cu22 1.93, O115–Cu22 1.91"], "rise_from_its_starting_place_Å": 4.14, "bader_charges_e": {"Cu22": 1.26, "O89": -1.14, "O101": -1.14, "O103": -1.14, "O115": -1.14, "sum over the ligands": -1.25}, "moments_muB": {"cell": 29.78, "Cu22": 0.59, "sizes on the other Cu": "0.56 to 0.59"}, "gap_eV": {"r²SCAN+rVV10": 0.04, "HSE06-D3(BJ)": 1.34}, "band_edges_from_the_vacuum_eV": {"HSE06-D3(BJ)": {"highest_filled": -7.53, "lowest_empty": -6.19}}, "dipole_e_Å": 0.11, "positions_Å": "Cu22 3.89 6.96 17.25; O89 2.21 7.83 17.51; C90 1.10 7.25 17.60; C91 -0.10 8.18 17.82; F92 -0.31 8.31 19.14; F93 0.12 9.40 17.32; F94 -1.22 7.69 17.27; C95 0.86 5.87 17.61; C96 1.92 4.98 17.60; C97 1.62 3.48 17.79; F98 2.39 2.72 17.03; F99 1.84 3.15 19.08; F100 0.34 3.19 17.51; O101 3.16 5.22 17.51; H102 -0.15 5.51 17.67; O103 5.62 6.10 17.11; C104 6.67 6.71 16.82; C105 7.89 5.83 16.49; F106 9.00 6.29 17.09; F107 8.11 5.89 15.15; F108 7.71 4.57 16.83; C109 6.86 8.08 16.69; C110 5.81 8.97 16.87; C111 6.08 10.44 16.53; F112 7.29 10.84 16.92; F113 5.17 11.26 17.02; F114 6.05 10.54 15.16; O115 4.63 8.72 17.21; H116 7.84 8.46 16.42"}, {"state": "Hhfac", "formula": "C₅H₂O₂F₆", "bonded_neighbours_Å": {"H1": "O14 1.01"}, "bader_charges_e": {"H1": 0.65, "O14": -1.16}}, {"state": "HCl", "formula": "HCl", "bonded_neighbours_Å": {"H1": "Cl2 1.28"}, "bader_charges_e": {"H1": 0.29, "Cl2": -0.29}}, {"state": "the surface without its Cu atom and 2 Cl", "formula": "Cu₂₉Cl₅₈", "other_starts_relaxed_by_dft_lie_higher_by_eV": [0.18, 0.59], "bonded_neighbours_Å": {"Cl53": "Cu24 2.13, Cu10 2.65", "Cl45": "Cu18 2.13, Cu6 2.65", "Cu24": "Cl53 2.13, Cl84 2.23, Cl61 2.26, Cl81 2.55", "Cu18": "Cl45 2.13, Cl69 2.23, Cl39 2.26, Cl70 2.55", "Cu10": "Cl54 2.27, Cl51 2.28, Cl62 2.29, Cl59 2.32, Cl53 2.65", "Cu6": "Cl54 2.27, Cl51 2.28, Cl46 2.29, Cl43 2.32, Cl45 2.65"}, "moments_muB": {"cell": 29.0, "sizes on the other Cu": "0.57 to 0.59"}, "gap_eV": {"r²SCAN+rVV10": 0.5, "HSE06-D3(BJ)": 2.05}, "dipole_e_Å": 0.07, "positions_Å": "Cu6 9.26 7.32 13.03; Cu10 7.19 4.78 13.03; Cu18 7.91 10.75 12.78; Cu24 3.55 5.42 12.78; Cl45 7.45 8.87 11.88; Cl53 5.30 6.25 11.88"}, {"state": "Cu(hfac)₂", "formula": "CuC₁₀H₂O₄F₁₂", "bonded_neighbours_Å": {"Cu1": "O14 1.91, O28 1.91, O16 1.91, O2 1.91"}, "bader_charges_e": {"Cu1": 1.24, "O2": -1.15, "O14": -1.15, "O16": -1.15, "O28": -1.15}, "moments_muB": {"molecule": 1.0, "Cu1": 0.63}, "homo_lumo_gap_eV": {"r²SCAN+rVV10": 1.88, "HSE06-D3(BJ)": 4.08}, "positions_Å": "Cu1 9.00 10.00 10.51; O2 9.16 11.42 9.24; C3 9.65 11.31 8.08; C4 9.63 12.63 7.30; F5 10.32 13.57 7.97; F6 10.17 12.51 6.08; F7 8.37 13.07 7.16; C8 10.16 10.17 7.48; C9 10.19 8.96 8.16; C10 10.77 7.71 7.47; F11 11.81 7.25 8.17; F12 11.18 7.97 6.22; F13 9.84 6.75 7.41; O14 9.78 8.72 9.33; H15 10.55 10.22 6.48; O16 8.83 8.58 11.77; C17 8.34 8.69 12.93; C18 8.35 7.37 13.70; F19 7.65 6.44 13.04; F20 9.61 6.93 13.85; F21 7.81 7.49 14.92; C22 7.82 9.83 13.53; C23 7.80 11.04 12.85; C24 7.22 12.29 13.54; F25 8.16 13.24 13.64; F26 6.77 12.02 14.77; F27 6.20 12.78 12.83; O28 8.21 11.28 11.68; H29 7.43 9.77 14.53"}, {"state": "CuCl₂", "formula": "CuCl₂", "bonded_neighbours_Å": {"Cu1": "Cl2 2.03, Cl3 2.03"}, "bader_charges_e": {"Cu1": 0.87, "Cl3": -0.43}, "moments_muB": {"molecule": 1.0, "Cu1": 0.49, "Cl2": 0.26, "Cl3": 0.26}}]}, "notes_on_the_results": {"doubts": ["In the surface with 2 hfac on its Cu atom and 2 Cl fewer the gap has closed, or nearly, so electrons have probably moved in a way that this functional and cell describe poorly."]}, "run_times": ["r²SCAN+rVV10 relaxation in our DFT code, with the learned potential PET-MAD choosing the steps, 19 runs (87 to 116 atoms): 189 to 1,201 s each on 16 vCPUs (AMD EPYC, Intel Xeon).", "r²SCAN+rVV10 single point in our DFT code, with a search for lower electronic states, 19 runs (87 to 116 atoms): 120 to 589 s each on 16 vCPUs (AMD EPYC, Intel Xeon).", "search for low forms with the learned potential PET-MAD and D3(BJ), 7 runs (87 to 116 atoms): 1,309 to 2,069 s each on 16 vCPUs (AMD EPYC, Intel Xeon).", "search for low forms with the learned potential PET-MAD and D3(BJ) (90 atoms): 885 s on 32 vCPUs (Intel Xeon).", "rev-vdW-DF2 single point in our DFT code, with a search for lower electronic states, 5 runs (87 to 116 atoms): 92 to 815 s each on 16 vCPUs (AMD EPYC, Intel Xeon).", "RPBE single point in our DFT code, with a search for lower electronic states, 5 runs (87 to 116 atoms): 75 to 155 s each on 16 vCPUs (AMD EPYC).", "HSE06-D3(BJ) single point in our DFT code, with a search for lower electronic states, 4 runs (87 to 103 atoms): 19 to 24 s each on one H200.", "anneals by molecular dynamics, and relaxations with a learned potential, and not DFT, 4 runs (87 to 116 atoms): 73 to 136 s each on one shared H100.", "HSE06-D3(BJ) single point in our DFT code, with a search for lower electronic states (116 atoms): 1,817 s on 16 vCPUs (AMD EPYC 9755).", "search for a molecule's low forms with the learned potential OrbMol-v2, 4 runs (2 to 29 atoms): 9 to 383 s each on 8 vCPUs (AMD EPYC).", "r²SCAN+rVV10 relaxation of a molecule in our DFT code, with the learned potential OrbMol-v2 choosing the steps, 4 runs (2 to 29 atoms): 13 to 276 s each on 16 vCPUs (AMD EPYC).", "r²SCAN+rVV10 single point of a molecule in our DFT code, with a search for lower electronic states, 2 runs (15 to 29 atoms): 29 to 163 s each on 16 vCPUs (AMD EPYC).", "rev-vdW-DF2 single point of a molecule in our DFT code, with a search for lower electronic states, 2 runs (15 to 29 atoms): 20 to 102 s each on 16 vCPUs (AMD EPYC).", "RPBE single point of a molecule in our DFT code, with a search for lower electronic states, 2 runs (15 to 29 atoms): 13 to 71 s each on 16 vCPUs (AMD EPYC).", "HSE06-D3(BJ) single point of a molecule in our DFT code, with a search for lower electronic states, 3 runs (3 to 29 atoms): 16 to 19 s each on one H200.", "ωB97M-V single point of a molecule in our DFT code, with a search for lower electronic states, 3 runs (3 to 29 atoms): 19 to 35 s each on one H200.", "r²SCAN+rVV10 single point of a molecule in our DFT code, with a search for lower electronic states, 2 runs (2 to 3 atoms): 37 to 78 s each on 8 vCPUs (AMD EPYC).", "rev-vdW-DF2 single point of a molecule in our DFT code, with a search for lower electronic states, 2 runs (2 to 3 atoms): 21 to 66 s each on 8 vCPUs (AMD EPYC).", "RPBE single point of a molecule in our DFT code, with a search for lower electronic states, 2 runs (2 to 3 atoms): 9 to 74 s each on 8 vCPUs (AMD EPYC).", "HSE06-D3(BJ) single point of a molecule in our DFT code, with a search for lower electronic states (2 atoms): 17 s on 8 vCPUs (AMD EPYC).", "ωB97M-V single point of a molecule in our DFT code, with a search for lower electronic states (2 atoms): 60 s on 8 vCPUs (AMD EPYC).", "r²SCAN+rVV10 single point of the bulk crystal in our DFT code, with a search for lower electronic states (3 atoms): 8 s on 16 vCPUs (AMD EPYC).", "rev-vdW-DF2 single point of the bulk crystal in our DFT code, with a search for lower electronic states (3 atoms): 7 s on 16 vCPUs (AMD EPYC).", "RPBE single point of the bulk crystal in our DFT code, with a search for lower electronic states (3 atoms): 7 s on 16 vCPUs (AMD EPYC).", "HSE06-D3(BJ) single point of the bulk crystal in our DFT code, with a search for lower electronic states (3 atoms): 12 s on one H100."]}